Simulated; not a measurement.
{"formula": "CaGeIrO6", "space_group": "P-31c", "property": "dielectric response", "method": {"name": "r²SCAN finite displacements for the vibrations and the Born charges, by forces and Berry phases, and HSE06 perturbation theory for the electronic permittivity, at 0 K, in its magnetic order and averaged over that order's domains", "program": "dft", "known_error": "In our tests of this method on magnetic insulators in which HSE06 gave a value, most of them with a U, the electronic permittivity was typically 5% from the measured one (12 crystals, whose mean errors reached 10%), and the static one typically 7% (15, many measured at room temperature, whose mean errors reached 21%), but no tested crystal had a moment on a 4d or 5d metal."}, "notes": ["Perturbation theory here doesn't take r²SCAN with spin, so the electronic permittivity is HSE06's, on the same structure.", "The indices and the reflectance, at normal incidence, hold well below the gap and above the vibrations, and the polarisability is by Clausius and Mossotti's relation. A single permittivity is a mean over directions, and the single index and the reflectance follow from the mean electronic permittivity. The principal indices are listed lowest first, and the birefringence is their spread.", "Tensors have x along a and y in the plane of a and b, and a Born tensor is that of the atom at its site's listed position, with a row for each direction of the field.", "The listed frequencies are harmonic, at Γ and transverse, with each degenerate set given once. Stability away from Γ wasn't calculated.", "The values leave out spin–orbit coupling.", "The remaining notes are on the crystal's structure and ground state.", "The magnetic orders were compared without spin–orbit coupling, which is strong on Ir, and can change which is lowest.", "r²SCAN can choose the wrong magnetic order, or give one to a crystal that really has none."], "caution": "Some of these results are doubtful; see the notes after them.", "values": {"static_permittivity": 14.8, "electronic_permittivity": 5.41, "ionic_permittivity": 9.37, "refractive_index": 2.33, "principal_refractive_indices": [1.933, 2.5, 2.5], "birefringence": 0.566, "reflectance_below_the_gap": 0.159, "electronic_polarisability_Å3_per_formula_unit": 15.8, "static_permittivity_tensor": [[17.8, 0, 0], [0, 17.8, 0], [0, 0, 8.69]], "electronic_permittivity_tensor": [[6.25, 0, 0], [0, 6.25, 0], [0, 0, 3.74]], "born_charges_e": [{"site": "Ca", "mean": 2.8, "tensor": [[2.37, -0.59, 0], [0.59, 2.37, 0], [0, 0, 3.65]]}, {"site": "Ge", "mean": 4.38, "tensor": [[6.15, 0, 0], [0, 6.15, 0], [0, 0, 0.84]]}, {"site": "Ir", "mean": 5.19, "tensor": [[5.99, 0, 0], [0, 5.99, 0], [0, 0, 3.59]]}, {"site": "O", "mean": -2.06, "tensor": [[-3.16, -0.54, 0.71], [-0.82, -1.68, 0.15], [0.7, -0.21, -1.35]]}], "infrared_active_frequencies_cm-1": [144, 174, 192, 200, 231, 288, 295, 326, 465, 507, 515, 596, 644, 663], "permittivity_that_each_adds": [0.13, 0.29, 1.17, 1.0, 0.3, 0.16, 2.82, 0.58, 0.18, 2.28, 0.1, 0.01, 0.26, 0.1], "other_optical_frequencies_cm-1": [67, 94, 149, 251, 276, 287, 298, 328, 334, 345, 468, 514, 521, 601, 634, 637, 669, 716, 728, 730], "highest_polar_longitudinal_frequency_cm-1": 722}, "structure": {"cell": {"a": 5.053, "c": 10.042}, "sites": [["Ca", "2b", 0, 0, 0], ["Ge", "2c", "1/3", "2/3", 0.25], ["Ir", "2d", "2/3", "1/3", 0.25], ["O", "12i", 0.0046, 0.3711, 0.1462]], "relaxed_in": "r²SCAN", "starting_structure": "a calculated one from the Alexandria database"}, "ground_state": {"method": "r²SCAN", "program": "dft", "energy_above_hull_meV_per_atom": 12, "magnetic_order": "antiferromagnetic", "kind_of_order_is_decided_in_this_method": false}, "notes_on_the_results": {"notes": ["Of the 9.37 that the ions add to the mean permittivity, 2.82 comes from the vibration at 295 cm⁻¹ (kinetic energy 58% Ge and 37% O), 2.28 from that at 507 cm⁻¹ (90% O) and 1.17 from that at 192 cm⁻¹ (88% Ca). The lowest vibration that adds 0.1 or more is at 144 cm⁻¹ (62% Ge and 34% Ir), and adds 0.13. The polar vibrations' mean frequency, weighted by what each adds and taken over inverse squares, is 269 cm⁻¹.", "The lowest optical vibration's kinetic energy is 55% Ir, 25% O and 20% Ge, and the highest one's 100% O.", "Where the gap without exact exchange is narrow or closed, as it is here, HSE06's electronic permittivity can be far off.", "Whether it has a gap depends on its magnetic state, since it is a metal in at least one other that was tried.", "The structure's symmetry forbids piezoelectricity.", "For comparison, the crystal was relaxed again and calculated wholly in PBEsol, with a U of 2.5 eV on Ir. Its volume there is 0.3% smaller. Its gap on the k-mesh is then 0.34 eV. That gives a mean electronic permittivity of 9.54 and a static one of 18.8, with the lowest vibration at 66 cm⁻¹. That relaxation, and any run in PBEsol with phonons or Berry phases, count in this record's times, but not in its values.", "The remaining notes are on the crystal's structure and ground state.", "The magnetic order is undecided, since the states that were compared may fill their orbitals differently.", "Without a U, the gap in r²SCAN of a compound with moments on an open d shell can be several times too narrow."]}, "run_times": {"this_property": ["r²SCAN finite-difference Γ-point phonons with their ground state (36 atoms, 90 k-points, spin-polarised): 34 min on 16 vCPUs (Intel Xeon).", "r²SCAN single point with Berry-phase polarisation, 28 runs (36 atoms, 160 k-points, spin-polarised): 63 s to 5.1 min each on 16 vCPUs, summing to 75 min.", "HSE06 single point (36 atoms, 24 k-points, spin-polarised): 2.6 min on 16 vCPUs (Intel Xeon).", "HSE06 DFPT permittivity and Born charges with their ground state (36 atoms, 24 k-points, further k-points of its own for the field's response, spin-polarised): 16 min on 32 vCPUs (Intel Xeon).", "PBEsol+U single point, 6 runs (36 atoms, 24 k-points, spin-polarised): 23 to 89 s each on 4 vCPUs (AMD EPYC), summing to 5.9 min.", "PBEsol+U single point, 2 runs (36 atoms, spin-polarised): 17 s (90 k-points) and 25 s (96 k-points) on 16 vCPUs (AMD EPYC).", "PBEsol+U search for the lowest filling of the orbitals (36 atoms, 6 k-points, spin-polarised, light settings): 17 s on 4 vCPUs (AMD EPYC).", "PBEsol+U relaxation (36 atoms, 54 k-points, spin-polarised, 6 steps): 47 s on 16 vCPUs (AMD EPYC).", "PBEsol+U single point with band energies, 4 runs (36 atoms, 90 k-points, spin-polarised): from 24 s (bands at 10 k-points) to 76 s (bands at 122 k-points) on 16 vCPUs (AMD EPYC), summing to 2.7 min.", "PBEsol+U DFPT Γ-point phonons, permittivity and Born charges with their ground state (36 atoms, 90 k-points, further k-points of its own for the field's response, spin-polarised): 9.9 min on 16 vCPUs (AMD EPYC).", "Together these used 43 vCPU-hours."]}}